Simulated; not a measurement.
{"material": "ScH₂ on α-Ga₂O₃(0001)", "family": "contacts to zinc oxide and gallium oxide", "design": {"semiconductor": "alpha-Ga2O3", "face": "(0001)", "contact": "ScH2"}, "name": "ScH₂ on α-Ga₂O₃(0001)", "semiconductor": "alpha-Ga2O3", "semiconductor_face": "(0001)", "contact": "ScH2", "contact_structure": "relaxed from COD 9009038", "contact_space_group": "Fm-3m", "spin": "none, so any magnetic order is left out", "terminating_element": null, "segregated_element": null, "method": "Periodic cells of alternating semiconductor and contact, each with two interfaces and its own orientation of the contact, which takes the strain. The learned potential PET-MAD chose each cell's endings and arrangement. Our DFT code then relaxed all but the semiconductor's middle in r²SCAN (PAW, 480 eV). A barrier joins r²SCAN's Fermi level to the bulk's HSE06 band edges through the electrostatic potential in that middle, with spin–orbit coupling in the valence edge. It and the interface energy are means of the cell's two interfaces. The interface energy is against the bulk semiconductor and the strained contact, whose strain energy is the learned potential's, at the chemical potentials given, which are in the middle of any range that is left free, and against the pure element for any added atoms. That with no reservoir has each cell at the potentials that favour it least, of those that the two crystals allow. A relaxation has settled once its forces are under 0.12 eV/Å and the next step promises under 0.03 eV, or once they are under 0.35 eV/Å and two steps have gained under 0.03 eV.", "check_against_measurements": {"summary": "This method failed its comparison with measurements on such contacts. Against published electron barriers of 28 contacts on ZnO and β-Ga₂O₃, it was 0.57 eV off (root mean square), and 0.28 eV too low on average. The difference between two contacts was 0.75 eV off, which is worse than the 0.25 eV of predicting none, as it makes barriers vary with the metal far more than measured ones do. Compounds and interface energies are unchecked. That comparison came before the search was made to favour stoichiometric faces, and a rerun of most of its cases was still worse than predicting none. The calculated gaps of ZnO and β-Ga₂O₃ are only 2.50 and 4.19 eV, against a measured 3.35 (as quoted in Allen's thesis, University of Canterbury, 2008) and 4.88 (as quoted by Mock et al., Physical Review B 96, 245205, 2017), so hole barriers are probably too low. So these values are this method's, and aren't known to be a real contact's.", "properties": {}}, "notes": ["every interface is clean and at 0 K; the search lets the outer 3 to 4 Å of each crystal mix, which for a reactive metal can take up most or all of the contact, as that may be only 11 Å thick", "the search is short and can miss the lowest arrangement, and the barriers have no image lowering or band bending", "the k-mesh is shifted to leave out the zone's centre, so states at a band's very edge aren't sampled; a negative barrier means that the Fermi level lies in the band, and its size is rough", "VASP supplied the band edges' small steps from the k-mesh to the true extrema, and the spin–orbit shift"], "caution": "Some of these results are doubtful; see the notes after them.", "electron_barrier_eV": -0.01, "hole_barrier_eV": 4.63, "hse06_band_gap_eV": 4.62, "interface_energy_J_per_m2": -4.19, "interface_energy_with_no_reservoir_J_per_m2": -0.74, "values_are": "means over the cells", "cells_without_a_result": 0, "barrier_standard_error_eV": 0.3, "barrier_standard_error_is": "from the difference between a cell's two interfaces", "chemical_potentials_against_the_elements_eV": {"Ga": -2.59, "O": -1.72, "Sc": -1.14, "H": -0.57}, "cells": [{"contact_face": "(111)", "contact_strains_percent": [-3.1, -3.1], "area_angstrom2": 64.5, "formula": "H63Ga59O101Sc36", "electron_barrier_eV": 0.08, "hole_barrier_eV": 4.55, "interface_energy_J_per_m2": -4.21, "rough_electron_barriers_at_the_semiconductors_upper_and_lower_faces_from_the_field_in_its_middle_eV": [-0.48, 0.64], "k_mesh": [4, 4, 1], "largest_force_eV_per_angstrom": 0.064, "relaxation_settled": true, "thickest_mixed_layer_angstrom": 2.0, "contact_atoms": 99, "contact_atoms_over_3.6_angstrom_from_the_semiconductors": 49, "structure_from_the_learned_potential": {"lattice_angstrom": [[0.0, 8.633, 0.0], [-7.476, -4.317, 0.0], [1.834, -0.87, 38.316]], "species": ["Sc", "Sc", "Sc", "Sc", "Sc", "Sc", "Sc", "H", "H", "H", "H", "H", "H", "H", "H", "H", "H", "H", "H", "H", "H", "O", "O", "O", "Sc", "O", "Sc", "Sc", "Sc", "Sc", "Sc", "O", "O", "O", "O", "O", "Sc", "O", "O", "Ga", "Ga", "Ga", "Ga", "Ga", "Ga", "O", "O", "O", "O", "O", "O", "O", "O", "O", "Ga", "Ga", "Ga", "Ga", "Ga", "Ga", "O", "O", "O", "O", "O", "O", "O", "O", "O", "Ga", "Ga", "Ga", "Ga", "Ga", "Ga", "O", "O", "O", "O", "O", "O", "O", "O", "O", "Ga", "Ga", "Ga", "Ga", "Ga", "Ga", "O", "O", "O", "O", "O", "O", "O", "O", "O", "Ga", "Ga", "Ga", "Ga", "Ga", "Ga", "O", "O", "O", "O", "O", "O", "O", "O", "O", "Ga", "Ga", "Ga", "Ga", "Ga", "Ga", "O", "O", "O", "O", "O", "O", "O", "O", "O", "Ga", "Ga", "Ga", "Ga", "Ga", "Ga", "O", "O", "O", "O", "O", "O", "O", "O", "O", "Ga", "Ga", "Ga", "Ga", "Ga", "Ga", "O", "O", "O", "O", "O", "O", "O", "O", "O", "Ga", "Ga", "Ga", "Ga", "Ga", "Ga", "O", "O", "O", "O", "O", "O", "O", "O", "O", "Ga", "Ga", "Ga", "Ga", "Ga", "Sc", "O", "O", "O", "O", "O", "O", "O", "O", "Sc", "O", "Sc", "H", "Sc", "Sc", "Sc", "Sc", "Sc", "H", "H", "H", "H", "H", "H", "H", "H", "H", "H", "H", "H", "H", "H", "H", "H", "H", "H", "Sc", "Sc", "Sc", "Sc", "Sc", "Sc", "Sc", "H", "H", "H", "H", "H", "H", "H", "H", "H", "H", "H", "H", "H", "H", "H", "H", "Sc", "Sc", "Sc", "Sc", "Sc", "Sc", "Sc", "H", "H", "H", "H", "H", "H", "H", "H", "H", "H", "H", "H", "H", "H"], "cartesian_positions_angstrom": [[-0.85, 6.566, -16.821], [-3.099, 4.058, -16.733], [-6.196, -3.878, -16.693], [-5.056, 1.543, -16.598], [0.251, 3.481, -16.52], [-3.976, -1.529, -16.335], [-1.836, 1.106, -16.256], [-4.897, 3.411, -16.394], [-3.62, 0.369, -16.075], [-1.573, 2.986, -16.26], [-2.512, 5.809, -16.165], [-6.921, 1.221, -15.919], [-0.4, -0.33, -16.042], [-5.517, -0.479, -15.55], [-4.436, 5.182, -15.586], [0.209, 1.716, -15.679], [-3.425, 2.5, -15.467], [-6.264, -4.034, -14.756], [-5.229, 1.55, -14.603], [-1.174, 6.796, -14.693], [-0.978, 4.092, -14.154], [-3.633, -1.548, -14.282], [-1.886, 1.139, -14.125], [-0.15, 3.61, -14.312], [-6.783, 2.835, -14.174], [-2.537, 4.187, -13.022], [-5.623, -0.249, -13.51], [-4.313, 5.272, -13.42], [-3.456, 2.265, -13.317], [-0.209, 1.754, -13.033], [-2.356, -0.638, -13.034], [-5.115, 3.385, -13.042], [-5.802, -2.144, -13.047], [-0.195, -0.306, -12.613], [-4.042, 0.477, -12.591], [-6.978, 1.374, -12.592], [-1.182, 4.881, -11.672], [-2.226, 6.693, -11.418], [-0.276, 3.042, -11.44], [-6.373, 2.981, -11.575], [-2.514, 1.543, -10.473], [-4.889, 5.635, -10.432], [-5.173, 2.82, -9.543], [0.005, 2.972, -9.6], [-2.37, 7.152, -9.605], [-0.654, 7.188, -8.995], [-5.712, -1.54, -9.125], [-3.248, 0.109, -9.13], [-0.978, 1.475, -9.042], [-1.01, 4.498, -9.325], [-3.338, 2.768, -9.05], [-5.955, 1.294, -8.921], [-3.46, 5.767, -8.974], [-5.746, 4.49, -8.862], [-4.956, -0.047, -8.13], [-0.023, 0.061, -8.075], [-2.502, 4.316, -8.136], [-7.451, 1.486, -7.702], [-2.509, 1.449, -7.563], [-4.985, 5.73, -7.51], [-1.544, 0.022, -6.764], [-4.216, -1.32, -6.788], [-4.215, 1.3, -6.755], [-1.724, 3.015, -6.822], [-6.715, 3.018, -6.728], [-6.542, -0.029, -6.807], [-6.734, -2.963, -6.741], [-1.705, 5.642, -6.822], [-3.99, 4.299, -6.735], [-0.009, 2.911, -5.889], [-2.467, -1.45, -5.9], [-4.997, 2.859, -5.884], [-4.984, -0.005, -5.299], [-7.468, -4.314, -5.277], [-2.502, 4.316, -5.303], [-3.244, -0.133, -4.514], [-0.764, 1.578, -4.514], [-3.467, 2.867, -4.514], [-5.731, 4.194, -4.499], [-3.252, 5.888, -4.528], [-5.958, -1.44, -4.509], [-0.767, 4.195, -4.516], [-5.746, 1.558, -4.51], [-0.979, 7.19, -4.51], [-2.492, 1.439, -3.657], [-4.984, -2.878, -3.657], [0.0, 5.755, -3.657], [0.0, 2.878, -3.064], [-2.492, -1.439, -3.064], [-4.984, 2.878, -3.064], [-6.72, 0.128, -2.24], [-1.736, 2.75, -2.24], [-6.498, -2.878, -2.24], [-1.736, 0.128, -2.24], [-4.228, -1.567, -2.24], [-1.513, 5.755, -2.24], [-4.228, 4.445, -2.24], [-6.72, 2.75, -2.24], [-4.005, 1.439, -2.24], [-4.984, 0.0, -1.417], [-7.476, -4.316, -1.417], [-2.492, 4.316, -1.417], [-2.492, 1.439, -0.823], [-4.984, 5.755, -0.823], [-7.476, 1.439, -0.823], [-0.757, 1.311, 0.0], [-5.741, -1.311, 0.0], [-0.979, 4.316, 0.0], [-3.249, 5.627, 0.0], [-0.757, 7.322, 0.0], [-3.471, 0.0, 0.0], [-5.741, 1.311, 0.0], [-3.249, 3.006, 0.0], [-5.963, 4.316, 0.0], [0.0, 2.878, 0.823], [-2.492, -1.439, 0.823], [-4.984, 2.878, 0.823], [-4.984, 0.0, 1.417], [-7.476, -4.316, 1.417], [-2.492, 4.316, 1.417], [-4.228, 1.567, 2.24], [-6.72, -0.128, 2.24], [-4.005, -1.439, 2.24], [-6.72, -2.75, 2.24], [-1.736, -0.128, 2.24], [-6.498, 2.878, 2.24], [-1.736, 5.884, 2.24], [-4.228, 4.188, 2.24], [-1.513, 2.878, 2.24], [-2.492, 1.439, 3.064], [-4.984, -2.878, 3.064], [0.0, 5.755, 3.064], [0.0, 2.878, 3.657], [-2.492, -1.439, 3.657], [-4.984, 2.878, 3.657], [-5.747, -1.556, 4.54], [-3.243, 0.124, 4.531], [-5.96, 1.435, 4.542], [-0.769, 7.043, 4.506], [-5.727, 4.445, 4.524], [-0.97, 1.455, 4.523], [-3.248, 2.737, 4.53], [-0.752, 4.427, 4.546], [-3.473, 5.77, 4.517], [-4.973, -0.0, 5.319], [-7.488, -4.33, 5.258], [-2.504, 4.322, 5.228], [-2.479, 1.419, 5.905], [-4.949, -2.844, 5.895], [-0.03, 5.735, 5.905], [-6.737, 2.992, 6.707], [-3.98, 4.281, 6.733], [-1.498, 0.03, 6.758], [-6.651, -3.005, 6.778], [-4.216, 1.344, 6.797], [-1.742, 5.65, 6.809], [-4.208, -1.329, 6.825], [-1.696, 2.974, 6.837], [-6.511, 0.014, 6.855], [-5.042, 2.886, 7.441], [-7.422, -1.478, 7.566], [-2.476, -1.39, 7.751], [-2.478, 4.294, 7.989], [-7.414, 4.332, 8.067], [-4.965, 0.024, 8.184], [-0.944, 7.35, 8.938], [-5.647, 4.118, 8.921], [-3.3, -0.117, 8.999], [-0.581, 1.581, 9.05], [-5.744, 1.524, 9.125], [-5.845, -1.415, 9.152], [-3.193, 5.645, 9.162], [-0.742, 4.303, 9.253], [-3.217, 2.798, 9.356], [-2.258, 1.163, 9.777], [-0.092, 6.045, 9.834], [-4.97, 5.647, 9.839], [-4.931, 2.794, 10.338], [-7.269, -1.388, 10.459], [-2.376, 4.4, 10.732], [-6.666, 2.872, 11.163], [-4.287, 4.375, 11.31], [-6.275, -2.802, 11.333], [-1.437, 2.769, 11.43], [-1.832, 0.311, 11.427], [-1.111, 5.703, 11.554], [-4.515, 1.868, 12.043], [-6.676, -0.401, 12.114], [-0.037, 0.102, 12.161], [-3.723, -1.301, 12.288], [-6.538, 1.51, 12.76], [-2.486, 4.417, 12.926], [-3.252, 0.56, 12.85], [-2.169, 6.385, 13.174], [-5.431, -1.749, 13.108], [-0.925, 3.347, 13.277], [-4.175, 3.615, 13.27], [-0.375, 7.126, 13.366], [-6.084, 3.546, 13.634], [0.012, 1.638, 13.66], [-5.094, 0.228, 13.819], [-2.673, 2.411, 13.862], [-3.916, 5.514, 13.875], [-1.876, -0.395, 13.962], [-0.718, 5.122, 14.0], [-6.645, -0.897, 14.635], [-4.681, 2.205, 14.709], [-4.172, -1.281, 14.777], [-5.692, -3.049, 14.805], [-3.276, 0.716, 15.267], [-2.18, 6.324, 15.258], [-6.567, 1.406, 15.22], [-1.198, 3.211, 15.315], [-4.255, 3.929, 15.303], [-0.111, 0.096, 15.401], [-0.81, 5.086, 16.048], [-7.155, -2.348, 15.939], [-6.096, 3.227, 15.874], [-2.976, 2.56, 15.982], [-1.876, -0.454, 16.055], [-5.13, 0.098, 15.833], [-4.062, 5.756, 15.938], [-5.46, -1.681, 16.567], [-4.785, 1.973, 16.736], [-3.582, -1.125, 16.792], [-2.603, 4.483, 16.7], [-6.918, -0.43, 16.761], [-5.796, 4.971, 16.785], [-1.44, 1.41, 16.658], [-0.403, 6.929, 16.711], [-3.177, 0.79, 17.621], [-0.794, 5.086, 18.086], [-7.204, -2.334, 18.064], [-6.118, 3.194, 18.056], [-2.908, 2.701, 18.065], [-1.788, -0.525, 18.124], [-5.117, 0.097, 18.077], [-4.021, 5.716, 18.09], [-2.577, 4.5, 18.792], [-1.534, 1.357, 18.777], [-0.418, 6.925, 18.842], [-4.666, 1.949, 18.76], [-3.618, -1.063, 18.838], [-6.859, -0.481, 18.814], [-5.789, 5.048, 18.826], [-6.473, 1.366, 19.493], [-5.426, -1.719, 19.549], [-4.352, 3.82, 19.492], [-1.166, 3.206, 19.545], [-0.087, 0.148, 19.489], [-3.261, 0.748, 19.67], [-2.2, 6.332, 19.542], [-2.584, 4.551, 20.79], [-1.428, 1.288, 20.829], [-0.454, 6.998, 21.009], [-4.711, 1.978, 20.815], [-3.614, -1.176, 20.854], [-6.807, -0.514, 20.88], [-5.828, 5.095, 20.804]]}, "structure_relaxed_in_r2scan": {"lattice_angstrom": [[0.0, 8.633, 0.0], [-7.476, -4.317, 0.0], [1.782, -0.983, 38.343]], "species": ["Sc", "Sc", "Sc", "Sc", "Sc", "Sc", "Sc", "H", "H", "H", "H", "H", "H", "H", "H", "H", "H", "H", "H", "H", "H", "O", "O", "O", "Sc", "O", "Sc", "Sc", "Sc", "Sc", "Sc", "O", "O", "O", "O", "O", "Sc", "O", "O", "Ga", "Ga", "Ga", "Ga", "Ga", "Ga", "O", "O", "O", "O", "O", "O", "O", "O", "O", "Ga", "Ga", "Ga", "Ga", "Ga", "Ga", "O", "O", "O", "O", "O", "O", "O", "O", "O", "Ga", "Ga", "Ga", "Ga", "Ga", "Ga", "O", "O", "O", "O", "O", "O", "O", "O", "O", "Ga", "Ga", "Ga", "Ga", "Ga", "Ga", "O", "O", "O", "O", "O", "O", "O", "O", "O", "Ga", "Ga", "Ga", "Ga", "Ga", "Ga", "O", "O", "O", "O", "O", "O", "O", "O", "O", "Ga", "Ga", "Ga", "Ga", "Ga", "Ga", "O", "O", "O", "O", "O", "O", "O", "O", "O", "Ga", "Ga", "Ga", "Ga", "Ga", "Ga", "O", "O", "O", "O", "O", "O", "O", "O", "O", "Ga", "Ga", "Ga", "Ga", "Ga", "Ga", "O", "O", "O", "O", "O", "O", "O", "O", "O", "Ga", "Ga", "Ga", "Ga", "Ga", "Ga", "O", "O", "O", "O", "O", "O", "O", "O", "O", "Ga", "Ga", "Ga", "Ga", "Ga", "Sc", "O", "O", "O", "O", "O", "O", "O", "O", "Sc", "O", "Sc", "H", "Sc", "Sc", "Sc", "Sc", "Sc", "H", "H", "H", "H", "H", "H", "H", "H", "H", "H", "H", "H", "H", "H", "H", "H", "H", "H", "Sc", "Sc", "Sc", "Sc", "Sc", "Sc", "Sc", "H", "H", "H", "H", "H", "H", "H", "H", "H", "H", "H", "H", "H", "H", "H", "H", "Sc", "Sc", "Sc", "Sc", "Sc", "Sc", "Sc", "H", "H", "H", "H", "H", "H", "H", "H", "H", "H", "H", "H", "H", "H"], "cartesian_positions_angstrom": [[-0.799, 6.647, -17.064], [-3.023, 4.179, -16.879], [-6.174, -3.805, -16.784], [-5.03, 1.691, -16.785], [0.325, 3.557, -16.867], [-3.935, -1.42, -16.474], [-1.773, 1.226, -16.291], [-4.827, 3.543, -16.412], [-3.602, 0.485, -16.15], [-1.471, 3.184, -16.161], [-2.411, 5.921, -16.186], [-6.964, 1.292, -15.985], [-0.365, -0.397, -15.913], [-5.603, -0.588, -15.682], [-4.41, 5.324, -15.749], [0.234, 1.88, -15.78], [-3.34, 2.52, -15.656], [-6.167, -3.926, -14.809], [-5.185, 1.649, -14.772], [-1.221, 6.597, -14.122], [-0.938, 3.77, -14.631], [-3.703, -1.408, -14.363], [-1.788, 1.202, -14.156], [-0.201, 3.717, -14.003], [-6.804, 2.902, -14.263], [-2.716, 4.236, -13.399], [-5.502, -0.238, -13.685], [-4.432, 5.338, -13.734], [-3.499, 2.314, -13.645], [-0.208, 1.82, -12.91], [-2.328, -0.576, -13.053], [-5.125, 3.447, -13.151], [-5.787, -2.069, -12.951], [-0.13, -0.241, -12.566], [-4.001, 0.605, -12.711], [-6.754, 1.439, -12.693], [-1.128, 4.948, -12.394], [-2.17, 6.626, -11.503], [-0.486, 3.219, -11.381], [-6.228, 2.988, -11.676], [-2.448, 1.409, -10.455], [-4.913, 5.638, -10.437], [-5.163, 2.805, -9.577], [-0.032, 3.038, -9.605], [-2.319, 7.044, -9.697], [-0.665, 7.16, -8.948], [-5.745, -1.546, -9.082], [-3.208, 0.019, -9.104], [-0.955, 1.483, -8.98], [-0.885, 4.482, -8.916], [-3.306, 2.727, -9.056], [-5.904, 1.31, -8.848], [-3.447, 5.728, -8.965], [-5.747, 4.455, -8.825], [-4.917, -0.07, -8.145], [-0.021, 0.032, -8.068], [-2.534, 4.281, -8.088], [-7.471, 1.425, -7.698], [-2.488, 1.434, -7.568], [-4.998, 5.726, -7.53], [-1.532, 0.018, -6.715], [-4.221, -1.339, -6.759], [-4.186, 1.284, -6.721], [-1.761, 2.981, -6.712], [-6.732, 2.988, -6.683], [-6.504, -0.029, -6.707], [-6.729, -2.986, -6.695], [-1.732, 5.63, -6.704], [-4.009, 4.292, -6.71], [-0.015, 2.895, -5.885], [-2.475, -1.449, -5.897], [-4.999, 2.84, -5.896], [-5.002, -0.011, -5.317], [-7.465, -4.327, -5.282], [-2.495, 4.322, -5.294], [-3.258, -0.138, -4.485], [-0.756, 1.562, -4.47], [-3.474, 2.875, -4.473], [-5.735, 4.186, -4.466], [-3.255, 5.884, -4.476], [-5.959, -1.443, -4.466], [-0.766, 4.183, -4.463], [-5.735, 1.558, -4.471], [-0.983, 7.198, -4.461], [-2.492, 1.439, -3.657], [-4.984, -2.878, -3.657], [0.0, 5.755, -3.657], [0.0, 2.878, -3.064], [-2.492, -1.439, -3.064], [-4.984, 2.878, -3.064], [-6.72, 0.128, -2.24], [-1.736, 2.75, -2.24], [-6.498, -2.878, -2.24], [-1.736, 0.128, -2.24], [-4.228, -1.567, -2.24], [-1.513, 5.755, -2.24], [-4.228, 4.445, -2.24], [-6.72, 2.75, -2.24], [-4.005, 1.439, -2.24], [-4.984, 0.0, -1.417], [-7.476, -4.316, -1.417], [-2.492, 4.316, -1.417], [-2.492, 1.439, -0.823], [-4.984, 5.755, -0.823], [-7.476, 1.439, -0.823], [-0.757, 1.311, 0.0], [-5.741, -1.311, 0.0], [-0.979, 4.316, 0.0], [-3.249, 5.627, 0.0], [-0.757, 7.322, 0.0], [-3.471, 0.0, 0.0], [-5.741, 1.311, 0.0], [-3.249, 3.006, 0.0], [-5.963, 4.316, 0.0], [0.0, 2.878, 0.823], [-2.492, -1.439, 0.823], [-4.984, 2.878, 0.823], [-4.984, 0.0, 1.417], [-7.476, -4.316, 1.417], [-2.492, 4.316, 1.417], [-4.228, 1.567, 2.24], [-6.72, -0.128, 2.24], [-4.005, -1.439, 2.24], [-6.72, -2.75, 2.24], [-1.736, -0.128, 2.24], [-6.498, 2.878, 2.24], [-1.736, 5.884, 2.24], [-4.228, 4.188, 2.24], [-1.513, 2.878, 2.24], [-2.492, 1.439, 3.064], [-4.984, -2.878, 3.064], [0.0, 5.755, 3.064], [0.0, 2.878, 3.657], [-2.492, -1.439, 3.657], [-4.984, 2.878, 3.657], [-5.738, -1.552, 4.508], [-3.253, 0.13, 4.498], [-5.964, 1.43, 4.499], [-0.763, 7.052, 4.472], [-5.737, 4.454, 4.483], [-0.977, 1.449, 4.482], [-3.241, 2.744, 4.492], [-0.754, 4.439, 4.503], [-3.478, 5.764, 4.488], [-4.979, 0.006, 5.339], [-7.49, -4.322, 5.272], [-2.497, 4.325, 5.249], [-2.484, 1.421, 5.918], [-4.954, -2.843, 5.912], [-0.031, 5.749, 5.917], [-6.718, 3.007, 6.661], [-3.995, 4.273, 6.7], [-1.501, 0.018, 6.711], [-6.678, -2.972, 6.732], [-4.232, 1.352, 6.749], [-1.761, 5.645, 6.752], [-4.21, -1.311, 6.804], [-1.698, 2.997, 6.772], [-6.503, 0.018, 6.808], [-5.044, 2.883, 7.494], [-7.436, -1.441, 7.603], [-2.5, -1.398, 7.806], [-2.488, 4.294, 7.981], [-7.433, 4.357, 8.055], [-4.952, 0.042, 8.207], [-0.926, 7.33, 8.871], [-5.684, 4.148, 8.883], [-3.27, -0.039, 8.977], [-0.612, 1.59, 8.989], [-5.754, 1.56, 9.067], [-5.862, -1.399, 9.117], [-3.238, 5.692, 9.075], [-0.752, 4.312, 9.158], [-3.27, 2.825, 9.245], [-2.247, 1.24, 9.872], [-0.117, 6.069, 9.868], [-5.003, 5.64, 9.855], [-4.949, 2.788, 10.355], [-7.255, -1.374, 10.48], [-2.401, 4.422, 10.696], [-6.657, 2.841, 11.177], [-4.314, 4.384, 11.234], [-6.321, -2.828, 11.296], [-1.467, 2.769, 11.294], [-1.81, 0.327, 11.456], [-1.204, 5.778, 11.418], [-4.446, 1.847, 11.96], [-6.7, -0.373, 12.046], [-0.055, 0.052, 12.266], [-3.733, -1.312, 12.248], [-6.452, 1.482, 12.857], [-2.482, 4.403, 12.723], [-3.276, 0.522, 12.917], [-2.196, 6.325, 13.143], [-5.435, -1.757, 13.122], [-0.96, 3.308, 13.268], [-4.131, 3.622, 13.246], [-0.363, 7.038, 13.364], [-6.06, 3.544, 13.589], [0.059, 1.649, 13.605], [-5.112, 0.167, 13.762], [-2.661, 2.403, 13.816], [-3.96, 5.506, 13.789], [-1.817, -0.426, 13.882], [-0.685, 5.09, 13.907], [-6.636, -0.906, 14.592], [-4.69, 2.132, 14.521], [-4.185, -1.322, 14.719], [-5.686, -3.06, 14.765], [-3.246, 0.69, 15.141], [-2.167, 6.335, 15.198], [-6.557, 1.386, 15.124], [-1.155, 3.146, 15.258], [-4.284, 3.88, 15.261], [-0.092, 0.078, 15.288], [-0.828, 5.069, 15.976], [-7.151, -2.389, 15.901], [-6.102, 3.196, 15.87], [-2.927, 2.564, 15.914], [-1.851, -0.457, 16.01], [-5.105, 0.073, 15.828], [-4.032, 5.71, 15.894], [-5.446, -1.711, 16.601], [-4.732, 1.963, 16.637], [-3.597, -1.129, 16.677], [-2.603, 4.44, 16.661], [-6.917, -0.456, 16.654], [-5.752, 4.954, 16.717], [-1.42, 1.399, 16.599], [-0.415, 6.91, 16.641], [-3.156, 0.732, 17.439], [-0.804, 5.069, 17.998], [-7.188, -2.353, 17.994], [-6.107, 3.158, 17.936], [-2.913, 2.676, 17.996], [-1.805, -0.539, 18.067], [-5.106, 0.082, 17.924], [-4.024, 5.684, 17.988], [-2.573, 4.501, 18.741], [-1.518, 1.327, 18.671], [-0.425, 6.912, 18.728], [-4.68, 1.934, 18.661], [-3.609, -1.078, 18.74], [-6.849, -0.474, 18.672], [-5.806, 4.976, 18.755], [-6.471, 1.352, 19.346], [-5.421, -1.756, 19.426], [-4.339, 3.797, 19.422], [-1.16, 3.186, 19.449], [-0.11, 0.129, 19.403], [-3.222, 0.742, 19.534], [-2.191, 6.342, 19.498], [-2.586, 4.52, 20.718], [-1.388, 1.294, 20.734], [-0.455, 7.002, 20.966], [-4.697, 1.98, 20.736], [-3.574, -1.138, 20.734], [-6.84, -0.551, 20.726], [-5.925, 5.065, 20.722]]}}, {"contact_face": "(111)", "contact_strains_percent": [-3.1, -3.1], "area_angstrom2": 64.5, "formula": "H57Ga47O83Sc35", "electron_barrier_eV": -0.09, "hole_barrier_eV": 4.71, "interface_energy_J_per_m2": -4.18, "rough_electron_barriers_at_the_semiconductors_upper_and_lower_faces_from_the_field_in_its_middle_eV": [0.12, -0.3], "depth_of_the_deepest_atom_whose_bonding_differs_from_the_bulks_angstrom": 5.1, "k_mesh": [4, 4, 1], "largest_force_eV_per_angstrom": 0.372, "relaxation_settled": false, "thickest_mixed_layer_angstrom": 1.7, "contact_atoms": 92, "contact_atoms_over_3.6_angstrom_from_the_semiconductors": 35, "structure_from_the_learned_potential": {"lattice_angstrom": [[0.0, 8.633, 0.0], [-7.476, -4.317, 0.0], [-0.173, -2.152, 32.737]], "species": ["H", "Sc", "Sc", "Sc", "Sc", "Sc", "Sc", "Sc", "H", "H", "H", "H", "H", "H", "H", "H", "H", "H", "O", "H", "H", "H", "H", "O", "Sc", "Sc", "Sc", "Sc", "Sc", "Sc", "Sc", "O", "O", "O", "O", "O", "O", "O", "O", "Ga", "Ga", "Ga", "Ga", "Ga", "Ga", "O", "O", "O", "O", "O", "O", "O", "O", "O", "Ga", "Ga", "Ga", "Ga", "Ga", "Ga", "O", "O", "O", "O", "O", "O", "O", "O", "O", "Ga", "Ga", "Ga", "Ga", "Ga", "Ga", "O", "O", "O", "O", "O", "O", "O", "O", "O", "Ga", "Ga", "Ga", "Ga", "Ga", "Ga", "O", "O", "O", "O", "O", "O", "O", "O", "O", "Ga", "Ga", "Ga", "Ga", "Ga", "Ga", "O", "O", "O", "O", "O", "O", "O", "O", "O", "Ga", "Ga", "Ga", "Ga", "Ga", "Ga", "O", "O", "O", "O", "O", "O", "O", "O", "O", "Ga", "Ga", "Ga", "Ga", "Ga", "Ga", "O", "O", "O", "O", "O", "O", "O", "O", "O", "Ga", "Ga", "Ga", "Ga", "Ga", "O", "O", "O", "O", "O", "O", "O", "Sc", "Sc", "O", "Sc", "Sc", "Sc", "Sc", "Sc", "H", "H", "H", "O", "H", "H", "O", "H", "H", "H", "H", "H", "H", "H", "H", "H", "Sc", "Sc", "Sc", "Sc", "Sc", "Sc", "Sc", "H", "H", "H", "H", "H", "H", "H", "H", "H", "H", "H", "H", "H", "H", "Sc", "Sc", "Sc", "Sc", "Sc", "Sc", "Sc", "H", "H", "H", "H", "H", "H", "H", "H", "H", "H", "H", "H", "H", "H"], "cartesian_positions_angstrom": [[-3.815, -1.964, -13.807], [-1.277, 2.335, -13.648], [-4.482, 2.956, -13.611], [-6.684, 0.486, -13.578], [-0.214, 7.886, -13.53], [-3.459, -0.145, -13.489], [-2.417, 5.462, -13.429], [-5.534, -2.574, -13.346], [-0.595, 6.068, -13.085], [-7.038, -1.342, -12.944], [-1.624, 0.516, -12.92], [-4.946, 1.14, -12.908], [-5.924, 4.121, -12.892], [-2.666, 3.494, -12.876], [-4.837, -0.869, -12.085], [-3.27, 1.034, -11.905], [-2.639, -1.274, -11.87], [-1.438, 4.984, -11.787], [-4.07, 5.116, -11.769], [-4.386, 2.789, -11.562], [-6.712, 0.567, -11.555], [-6.341, -2.724, -11.47], [-1.285, 2.287, -11.389], [-0.239, 7.87, -11.319], [-4.902, 0.957, -10.827], [-1.815, 0.381, -10.847], [-2.631, 3.813, -10.811], [-5.786, 3.995, -10.791], [-4.075, -1.976, -10.367], [-0.47, 5.985, -10.278], [-7.184, -1.798, -9.931], [-5.997, 2.216, -9.821], [-5.62, -0.636, -9.581], [-0.831, 4.059, -9.484], [-3.343, 0.03, -9.514], [-2.629, 5.655, -9.509], [-5.488, 5.407, -9.268], [-3.123, 2.826, -9.126], [-0.892, 1.088, -9.085], [-0.535, 8.017, -8.259], [-2.356, 4.33, -8.132], [-4.779, -0.067, -8.041], [-2.42, 1.545, -7.831], [-7.418, 1.474, -7.429], [-5.135, 5.554, -7.426], [-4.188, -1.501, -6.979], [-4.162, 1.325, -6.952], [-1.691, -0.044, -6.873], [-1.658, 3.001, -6.843], [-6.417, -0.021, -6.807], [-3.97, 4.257, -6.857], [-6.796, -3.0, -6.706], [-1.721, 5.579, -6.701], [-6.635, 3.04, -6.692], [-0.009, 2.856, -5.892], [-2.532, -1.454, -5.896], [-4.91, 2.847, -5.92], [-5.032, 0.004, -5.209], [-7.427, -4.313, -5.322], [-2.468, 4.32, -5.294], [-3.279, -0.127, -4.569], [-0.774, 1.55, -4.518], [-3.442, 2.854, -4.574], [-5.688, 4.192, -4.514], [-3.266, 5.886, -4.538], [-5.956, -1.457, -4.527], [-0.722, 4.184, -4.531], [-5.739, 1.58, -4.529], [-0.98, 7.202, -4.543], [-2.492, 1.439, -3.657], [-4.984, -2.878, -3.657], [0.0, 5.755, -3.657], [0.0, 2.878, -3.064], [-2.492, -1.439, -3.064], [-4.984, 2.878, -3.064], [-6.72, 0.128, -2.24], [-1.736, 2.75, -2.24], [-6.498, -2.878, -2.24], [-1.736, 0.128, -2.24], [-4.228, -1.567, -2.24], [-1.513, 5.755, -2.24], [-4.228, 4.445, -2.24], [-6.72, 2.75, -2.24], [-4.005, 1.439, -2.24], [-4.984, 0.0, -1.417], [-7.476, -4.316, -1.417], [-2.492, 4.316, -1.417], [-2.492, 1.439, -0.823], [-4.984, 5.755, -0.823], [-7.476, 1.439, -0.823], [-0.757, 1.311, 0.0], [-5.741, -1.311, 0.0], [-0.979, 4.316, 0.0], [-3.249, 5.627, 0.0], [-0.757, 7.322, 0.0], [-3.471, 0.0, 0.0], [-5.741, 1.311, 0.0], [-3.249, 3.006, 0.0], [-5.963, 4.316, 0.0], [0.0, 2.878, 0.823], [-2.492, -1.439, 0.823], [-4.984, 2.878, 0.823], [-4.984, 0.0, 1.417], [-7.476, -4.316, 1.417], [-2.492, 4.316, 1.417], [-4.228, 1.567, 2.24], [-6.72, -0.128, 2.24], [-4.005, -1.439, 2.24], [-6.72, -2.75, 2.24], [-1.736, -0.128, 2.24], [-6.498, 2.878, 2.24], [-1.736, 5.884, 2.24], [-4.228, 4.188, 2.24], [-1.513, 2.878, 2.24], [-2.492, 1.439, 3.064], [-4.984, -2.878, 3.064], [0.0, 5.755, 3.064], [0.0, 2.878, 3.657], [-2.492, -1.439, 3.657], [-4.984, 2.878, 3.657], [-5.769, -1.58, 4.571], [-3.261, 0.122, 4.524], [-5.965, 1.478, 4.516], [-0.801, 7.071, 4.526], [-5.708, 4.442, 4.559], [-0.982, 1.458, 4.535], [-3.257, 2.786, 4.562], [-0.769, 4.45, 4.478], [-3.482, 5.74, 4.536], [-4.991, -0.011, 5.481], [-7.467, -4.308, 5.176], [-2.46, 4.342, 5.237], [-2.519, 1.436, 5.882], [-4.964, -2.922, 5.953], [-0.112, 5.768, 5.85], [-6.536, 0.174, 6.672], [-4.147, 1.256, 6.787], [-6.817, 3.027, 6.697], [-1.644, 0.009, 6.806], [-1.669, 2.976, 6.788], [-6.736, -3.0, 6.833], [-4.289, -1.452, 6.856], [-1.861, 5.553, 6.835], [-4.242, 4.206, 7.112], [-7.306, -1.311, 7.345], [-5.16, 2.591, 7.418], [-2.633, -1.386, 7.681], [-0.145, 8.567, 7.933], [-2.629, 4.029, 8.054], [-1.026, 7.194, 8.959], [-7.33, -0.68, 9.081], [-2.996, 2.484, 9.217], [-5.819, 2.246, 9.194], [-3.29, -0.54, 9.467], [-0.022, 0.833, 9.501], [-2.4, 5.062, 9.608], [-0.315, 5.501, 9.87], [-4.258, 1.172, 10.037], [-5.192, 5.583, 10.256], [-1.479, 0.036, 10.638], [-6.895, -1.849, 10.682], [-3.601, 6.497, 10.735], [-5.848, 3.797, 10.704], [-2.445, 3.436, 10.947], [-1.262, 1.884, 11.298], [-5.166, -0.754, 11.33], [-6.936, 2.268, 11.431], [-0.572, 4.147, 11.466], [-3.016, 0.769, 11.535], [-1.758, 6.912, 11.537], [-4.359, 2.733, 11.588], [-7.222, -3.787, 11.715], [-3.026, 4.983, 11.968], [-6.766, -1.754, 12.827], [-3.707, 6.454, 12.836], [-1.485, 0.158, 12.851], [-5.801, 3.983, 12.92], [-2.465, 3.244, 12.992], [-4.718, 0.746, 12.997], [-0.399, 5.79, 13.262], [-6.07, 2.069, 13.478], [-2.943, 1.396, 13.516], [-0.706, 3.912, 13.555], [-3.973, 4.495, 13.593], [-1.855, 6.976, 13.647], [-5.051, -1.04, 13.66], [-7.187, -3.519, 13.683], [-5.381, -2.911, 14.33], [-6.453, 0.219, 14.276], [-1.151, 2.047, 14.283], [-3.258, -0.414, 14.309], [-0.046, 7.581, 14.309], [-2.209, 5.103, 14.303], [-4.324, 2.656, 14.299], [-0.77, 3.91, 15.647], [-1.814, 6.964, 15.672], [-3.961, 4.503, 15.652], [-6.104, 2.042, 15.602], [-2.913, 1.42, 15.61], [-5.034, -1.042, 15.675], [-7.178, -3.514, 15.701], [-2.183, 5.13, 16.391], [-3.25, -0.434, 16.384], [-5.4, -2.888, 16.384], [-0.028, 7.589, 16.407], [-4.326, 2.646, 16.379], [-6.458, 0.195, 16.379], [-1.142, 2.05, 16.369], [-6.843, -1.652, 17.114], [-0.4, 5.738, 17.136], [-2.559, 3.294, 17.171], [-4.678, 0.798, 17.106], [-1.468, 0.188, 17.104], [-3.618, 6.333, 17.157], [-5.724, 3.894, 17.181], [-2.154, 5.15, 18.483], [-3.258, -0.463, 18.464], [-5.442, -2.874, 18.451], [0.021, 7.586, 18.519], [-4.335, 2.618, 18.439], [-6.445, 0.196, 18.453], [-1.18, 2.068, 18.469]]}, "structure_relaxed_in_r2scan": {"lattice_angstrom": [[0.0, 8.633, 0.0], [-7.476, -4.317, 0.0], [-0.388, -2.354, 32.543]], "species": ["H", "Sc", "Sc", "Sc", "Sc", "Sc", "Sc", "Sc", "H", "H", "H", "H", "H", "H", "H", "H", "H", "H", "O", "H", "H", "H", "H", "O", "Sc", "Sc", "Sc", "Sc", "Sc", "Sc", "Sc", "O", "O", "O", "O", "O", "O", "O", "O", "Ga", "Ga", "Ga", "Ga", "Ga", "Ga", "O", "O", "O", "O", "O", "O", "O", "O", "O", "Ga", "Ga", "Ga", "Ga", "Ga", "Ga", "O", "O", "O", "O", "O", "O", "O", "O", "O", "Ga", "Ga", "Ga", "Ga", "Ga", "Ga", "O", "O", "O", "O", "O", "O", "O", "O", "O", "Ga", "Ga", "Ga", "Ga", "Ga", "Ga", "O", "O", "O", "O", "O", "O", "O", "O", "O", "Ga", "Ga", "Ga", "Ga", "Ga", "Ga", "O", "O", "O", "O", "O", "O", "O", "O", "O", "Ga", "Ga", "Ga", "Ga", "Ga", "Ga", "O", "O", "O", "O", "O", "O", "O", "O", "O", "Ga", "Ga", "Ga", "Ga", "Ga", "Ga", "O", "O", "O", "O", "O", "O", "O", "O", "O", "Ga", "Ga", "Ga", "Ga", "Ga", "O", "O", "O", "O", "O", "O", "O", "Sc", "Sc", "O", "Sc", "Sc", "Sc", "Sc", "Sc", "H", "H", "H", "O", "H", "H", "O", "H", "H", "H", "H", "H", "H", "H", "H", "H", "Sc", "Sc", "Sc", "Sc", "Sc", "Sc", "Sc", "H", "H", "H", "H", "H", "H", "H", "H", "H", "H", "H", "H", "H", "H", "Sc", "Sc", "Sc", "Sc", "Sc", "Sc", "Sc", "H", "H", "H", "H", "H", "H", "H", "H", "H", "H", "H", "H", "H", "H"], "cartesian_positions_angstrom": [[-3.76, -1.916, -13.878], [-1.232, 2.392, -13.649], [-4.437, 2.965, -13.673], [-6.66, 0.516, -13.565], [-0.147, 7.924, -13.521], [-3.405, -0.084, -13.492], [-2.376, 5.491, -13.419], [-5.467, -2.545, -13.326], [-0.566, 6.106, -13.173], [-6.998, -1.3, -12.868], [-1.569, 0.562, -12.857], [-4.903, 1.198, -12.853], [-5.823, 4.127, -12.853], [-2.633, 3.533, -12.855], [-4.811, -0.851, -12.056], [-3.195, 1.026, -11.826], [-2.603, -1.205, -11.753], [-1.406, 5.108, -11.767], [-4.009, 5.229, -11.728], [-4.294, 2.85, -11.55], [-6.652, 0.656, -11.524], [-6.44, -2.821, -11.551], [-1.272, 2.288, -11.43], [-0.166, 7.853, -11.374], [-4.852, 1.012, -10.825], [-1.698, 0.374, -10.808], [-2.574, 3.866, -10.835], [-5.73, 4.035, -10.783], [-3.98, -1.922, -10.347], [-0.38, 6.056, -10.16], [-7.122, -1.727, -10.057], [-5.897, 2.298, -9.822], [-5.548, -0.588, -9.564], [-0.857, 4.031, -9.653], [-3.286, 0.265, -9.325], [-2.554, 5.765, -9.438], [-5.425, 5.473, -9.268], [-3.155, 3.028, -9.064], [-0.855, 1.315, -9.065], [-0.586, 8.123, -8.329], [-2.195, 4.415, -8.152], [-4.763, -0.016, -8.003], [-2.46, 1.632, -7.933], [-7.322, 1.46, -7.498], [-5.086, 5.572, -7.441], [-4.149, -1.476, -6.969], [-4.143, 1.364, -6.891], [-1.61, 0.003, -6.805], [-1.634, 3.04, -6.83], [-6.318, -0.05, -6.658], [-3.962, 4.297, -6.751], [-6.721, -2.981, -6.654], [-1.704, 5.608, -6.65], [-6.629, 3.04, -6.637], [0.015, 2.866, -5.891], [-2.499, -1.435, -5.918], [-4.904, 2.868, -5.909], [-5.019, 0.007, -5.185], [-7.448, -4.305, -5.372], [-2.473, 4.344, -5.321], [-3.265, -0.128, -4.533], [-0.772, 1.567, -4.493], [-3.428, 2.875, -4.524], [-5.72, 4.194, -4.462], [-3.257, 5.907, -4.486], [-5.955, -1.441, -4.438], [-0.729, 4.176, -4.495], [-5.721, 1.577, -4.46], [-0.989, 7.216, -4.491], [-2.492, 1.439, -3.657], [-4.984, -2.878, -3.657], [0.0, 5.755, -3.657], [0.0, 2.878, -3.064], [-2.492, -1.439, -3.064], [-4.984, 2.878, -3.064], [-6.72, 0.128, -2.24], [-1.736, 2.75, -2.24], [-6.498, -2.878, -2.24], [-1.736, 0.128, -2.24], [-4.228, -1.567, -2.24], [-1.513, 5.755, -2.24], [-4.228, 4.445, -2.24], [-6.72, 2.75, -2.24], [-4.005, 1.439, -2.24], [-4.984, 0.0, -1.417], [-7.476, -4.316, -1.417], [-2.492, 4.316, -1.417], [-2.492, 1.439, -0.823], [-4.984, 5.755, -0.823], [-7.476, 1.439, -0.823], [-0.757, 1.311, 0.0], [-5.741, -1.311, 0.0], [-0.979, 4.316, 0.0], [-3.249, 5.627, 0.0], [-0.757, 7.322, 0.0], [-3.471, 0.0, 0.0], [-5.741, 1.311, 0.0], [-3.249, 3.006, 0.0], [-5.963, 4.316, 0.0], [0.0, 2.878, 0.823], [-2.492, -1.439, 0.823], [-4.984, 2.878, 0.823], [-4.984, 0.0, 1.417], [-7.476, -4.316, 1.417], [-2.492, 4.316, 1.417], [-4.228, 1.567, 2.24], [-6.72, -0.128, 2.24], [-4.005, -1.439, 2.24], [-6.72, -2.75, 2.24], [-1.736, -0.128, 2.24], [-6.498, 2.878, 2.24], [-1.736, 5.884, 2.24], [-4.228, 4.188, 2.24], [-1.513, 2.878, 2.24], [-2.492, 1.439, 3.064], [-4.984, -2.878, 3.064], [0.0, 5.755, 3.064], [0.0, 2.878, 3.657], [-2.492, -1.439, 3.657], [-4.984, 2.878, 3.657], [-5.757, -1.589, 4.499], [-3.254, 0.13, 4.472], [-5.968, 1.462, 4.456], [-0.78, 7.071, 4.504], [-5.742, 4.448, 4.509], [-0.973, 1.45, 4.512], [-3.234, 2.771, 4.484], [-0.788, 4.45, 4.44], [-3.47, 5.72, 4.443], [-4.982, -0.026, 5.475], [-7.479, -4.318, 5.257], [-2.478, 4.34, 5.236], [-2.529, 1.431, 5.877], [-4.971, -2.923, 5.914], [-0.047, 5.802, 5.875], [-6.559, 0.084, 6.564], [-4.187, 1.274, 6.689], [-6.757, 3.05, 6.749], [-1.591, -0.013, 6.725], [-1.702, 2.989, 6.756], [-6.715, -2.99, 6.829], [-4.229, -1.436, 6.712], [-1.796, 5.569, 6.807], [-4.171, 4.206, 6.829], [-7.355, -1.322, 7.357], [-5.064, 2.589, 7.606], [-2.598, -1.404, 7.622], [-0.15, 8.645, 8.008], [-2.685, 4.083, 7.974], [-0.953, 7.213, 8.954], [-7.326, -0.618, 9.024], [-3.561, 2.684, 9.004], [-5.964, 2.001, 9.238], [-3.363, -0.788, 9.293], [-0.767, 1.198, 9.278], [-2.456, 5.008, 9.535], [-0.373, 5.46, 9.951], [-4.42, 0.816, 10.031], [-5.487, 5.371, 9.822], [-1.612, -0.162, 10.602], [-7.057, -2.014, 10.541], [-3.866, 6.262, 10.567], [-5.696, 3.56, 10.727], [-2.62, 3.262, 10.807], [-1.726, 1.616, 11.575], [-5.339, -0.937, 11.06], [-6.938, 2.175, 11.48], [-0.758, 3.895, 11.347], [-3.337, -0.111, 11.603], [-1.907, 6.611, 11.372], [-4.33, 2.188, 11.528], [-7.281, -3.976, 11.411], [-3.942, 4.496, 11.53], [-6.902, -1.931, 12.666], [-3.808, 6.195, 12.679], [-1.553, -0.099, 12.694], [-5.863, 3.75, 12.774], [-2.689, 3.232, 12.827], [-4.961, 0.528, 12.974], [-0.549, 5.588, 13.028], [-6.257, 1.875, 13.466], [-3.149, 1.246, 13.159], [-0.892, 3.738, 13.436], [-4.126, 4.403, 13.594], [-1.984, 6.773, 13.512], [-5.209, -1.257, 13.541], [-7.314, -3.713, 13.499], [-5.584, -3.081, 14.222], [-6.61, 0.002, 14.167], [-1.348, 1.821, 14.084], [-3.397, -0.559, 14.114], [-0.216, 7.423, 14.196], [-2.324, 4.932, 14.2], [-4.439, 2.477, 14.152], [-0.947, 3.726, 15.52], [-1.948, 6.82, 15.52], [-4.137, 4.348, 15.597], [-6.244, 1.859, 15.492], [-3.094, 1.23, 15.393], [-5.21, -1.21, 15.52], [-7.364, -3.682, 15.521], [-2.321, 4.974, 16.238], [-3.408, -0.623, 16.188], [-5.597, -3.046, 16.266], [-0.172, 7.406, 16.271], [-4.482, 2.459, 16.213], [-6.635, 0.016, 16.23], [-1.332, 1.88, 16.174], [-7.045, -1.831, 16.945], [-0.556, 5.557, 16.965], [-2.725, 3.136, 16.993], [-4.835, 0.609, 16.882], [-1.625, 0.017, 16.905], [-3.792, 6.16, 17.01], [-5.871, 3.732, 17.058], [-2.325, 5.008, 18.334], [-3.399, -0.634, 18.258], [-5.609, -3.033, 18.304], [-0.137, 7.434, 18.355], [-4.506, 2.453, 18.274], [-6.611, 0.016, 18.274], [-1.36, 1.909, 18.269]]}}], "notes_on_the_results": {"known_limit": "This design's search didn't favour stoichiometric faces.", "notes": ["in cells 1 and 2 one or more of the contact's atoms have at least four O neighbours, as in their oxide, which the mixed layer's thickness can miss; the barrier is that of this reacted interface", "in cells 1 and 2 the two interfaces together hold much more O than the semiconductor's formula gives, as the search could add and remove atoms; a real contact with less O to draw on could have another barrier", "the relaxation of cell 2 stopped before it had settled, so those values aren't a fully relaxed interface's", "at electron barriers under 0.27 eV the Fermi level is inside r²SCAN's own conduction band, whose electrons may hold the barrier up", "in all of its cells the two crystals have mixed, so the interface isn't abrupt: the barrier there is that of the mixed layer found, and not of the contact's own crystal and face, and the interface energy includes the heat of that reaction, as far as this thin cell and short search let it go", "the search could add or remove atoms at the chemical potentials given, as if from a reservoir, and the interface energy includes what that gained; had the two crystals been their only source, with pure elements left over, the same cells would give −0.74 J/m², or less if those elements reacted in turn"]}, "run_times": ["structure search with the learned potential PET-MAD, 2 runs (222 to 259 atoms): 1,968 to 2,066 s each on 16 vCPUs (AMD EPYC).", "r²SCAN relaxation in our DFT code, 2 runs (222 to 259 atoms): 446 to 569 s each on 16 vCPUs (AMD EPYC).", "r²SCAN single point in our DFT code (259 atoms): 874 s on 16 vCPUs (AMD EPYC).", "r²SCAN single point in our DFT code (222 atoms): 222 s on 16 vCPUs (Intel Xeon)."]}